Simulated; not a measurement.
{"formula": "LiTiCoSn", "space_group": "F-43m", "property": "band gap", "method": {"name": "HSE06, without phonons or spin–orbit coupling, but for the values that name the coupling", "program": "dft", "known_error": "In our tests on eight compounds of Cr, Fe, Co or Ni without moments, HSE06's gap was always wider than the measured one, by 0.5 to 2.3 eV, about as much as it lay above plain r²SCAN's."}, "notes": ["HSE06's band edges were sought on its k-mesh, at points where the ground state's bands lie at or near their edges, and where its own levels pointed to a narrower gap. So a place that symmetry doesn't fix is usually taken from those bands, and is only rough.", "The change that spin–orbit coupling makes to the gap is from HSE06 made self-consistent with it.", "Coordinates of k are in the reciprocal axes of the conventional cell.", "The remaining notes are on the crystal's structure and ground state.", "r²SCAN puts the magnetic metals Cr, Fe and Co too low in energy beside many of their compounds, so one that has been made can seem unstable, most of all where that element is among its competing phases."], "structure": {"cell": {"a": 6.065}, "sites": [["Li", "4a", 0, 0, 0], ["Ti", "4c", 0.25, 0.25, 0.25], ["Co", "4b", 0.5, 0.5, 0.5], ["Sn", "4d", 0.75, 0.75, 0.75]], "relaxed_in": "r²SCAN", "starting_structure": "a calculated one from the Open Quantum Materials Database"}, "values": {"band_gap_eV": 1.52, "gap_type": "indirect", "valence_top_at": "L", "conduction_bottom_at": "X", "least_direct_gap_eV": 2.0, "least_direct_gap_at": "near k = (0.33, 0.33, 0)", "band_gap_with_spin_orbit_eV": 1.51, "least_direct_gap_with_spin_orbit_eV": 1.96}, "ground_state": {"method": "r²SCAN", "program": "dft", "energy_above_hull_meV_per_atom": 25, "band_gap_eV": 1.15, "band_gap_with_spin_orbit_eV": 1.14, "magnetic_order": "none"}, "run_times": {"this_property": ["HSE06 single point with band energies, 2 runs (4 atoms): 5 s (4×4×4 k-mesh, bands at 1 k-point) and 10 s (7×7×7 k-mesh, bands at 4 k-points) on 16 vCPUs.", "HSE06+SOC single point with band energies (4 atoms, 4×4×4 k-mesh, bands at 1 k-point): 12 s on 16 vCPUs (AMD EPYC).", "Together these used 7.2 vCPU-minutes."]}}